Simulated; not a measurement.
{"material": "amorphous SiO₂/largely crystalline HfO₂ with an oxide layer of 50% Hg and 50% La", "family": "dipole layers between amorphous silica and largely crystalline hafnia", "design": {"dopant": "La", "codopant": "Hg", "share": 50}, "added_cations_1e14_per_cm2": {"Hg": 3.63, "La": 3.63}, "method": "Learned potentials made this structure. NEP89 quenched the two films, and PET-MAD relaxed them, and then, with every mass set to 25 u, melted the middle of the stack at 5000 K, held it at 3200 K for 4.5 ps, cooled it to 1400 K in 9 ps and then to 100 K, and relaxed it. r²SCAN at 500 eV (PAW, Γ point, dipole correction) then relaxed it for up to 12 steps, towards 0.12 eV/Å. Atoms tagged 0 stayed where the potentials put them, and those tagged 2 moved as one body. The undoped stacks' and crystalline oxides' values were calculated beforehand in the DFT code, with the same PAW files. A threshold shift is the vacuum step of a blank, which is the same stack with a layer of HfO₂, less this stack's.", "check_against_measurements": "This method missed its check: for six elements, differences between mean shifts were 0.32 V off, where 0.25 was allowed and predicting no change gives 0.44. That supports a large change's direction, and not its size. The other quantities are unchecked. No measured shift was compared for Hg.", "limits": "There is no silicon channel, gate metal or fixed charge, and the layer was put at the interface by hand. The potentials have no explicit long-range electrostatics. PET-MAD's energies favour large dipoles more than r²SCAN's do, so it probably exaggerates differences between layers. The slab's free faces can set its gap. The melt's height is fixed by an assumed volume for each oxide, which the added thickness mostly repeats.", "note": "This is one small glass. Its step scatters from glass to glass by 0.6 to 1.2 V, depending on the layer, so only the mean of many is a prediction. A state's shares are as the DFT code divides it among the atoms, and another division would give other shares.", "zero_of_the_shifts": "The blank only adds HfO₂ to HfO₂, which should shift nothing, yet its vacuum step lies 0.26 ± 0.05 V from that of the stack with no layer, for an unknown cause. So the zero of these shifts is unsure by about that much, and those from the blank were mostly more negative than the measured ones.", "r2SCAN": {"vacuum_step_hafnia_less_silica_eV": 0.127, "slab_gap_eV": 2.954, "highest_filled_state_shares": {"Si": 0.01, "O": 0.86, "Hf": 0.02, "La": 0.01, "Hg": 0.1}, "lowest_empty_state_shares": {"Si": 0.02, "O": 0.39, "Hf": 0.03, "La": 0.02, "Hg": 0.55}, "threshold_shift_V": -1.743, "largest_force_left_eV_per_angstrom": 0.244, "dopants": {"Hg": {"effective_coordination_number": 2.34, "oxygen_bond_angstrom": 2.185, "share_of_its_oxygens_on_Si": 0.38, "share_of_its_oxygens_on_Hf": 0.5}, "La": {"effective_coordination_number": 5.11, "oxygen_bond_angstrom": 2.416, "share_of_its_oxygens_on_Si": 0.27, "share_of_its_oxygens_on_Hf": 0.82}}, "Si_O_Si_bridges": 44, "oxygens_on_one_Si": 8, "O_O_bonds": 1}, "structure_from_the_learned_potentials": {"cell_angstrom": [10.5, 10.5, 29.0], "elements": "Si O Si O O O O O O Si O O O O Si Si O Si O Si O O O O Si O Si Si O O Si O O Si Si Si O O O Si O Si O O O Si Si Si Si O O O O O O O O O O O Si Si O O Si O O Si O O O O Hf O O O O O O O O O O O Hf Hf Hf O Hf O O O O O Hf Hf O O Hf O Hf O O O Hf O O O O Hf Hf O O Hf O O O O Hf Hf O O Hf Hf O O Hf O O Hf O O O Hf Hf O O O Hf O Hf O Hf O La La O Hg O La O Hg O Hg O O O O O La O Hg", "tags": "111010101100101011100001100001100000100110101101111001101110001000011100111121222112111212221112212122221211222122212111211211122111122112212222111111111111111111", "positions_angstrom": [[4.877, 9.718, 11.381], [10.431, 1.048, 10.31], [2.285, 8.73, 11.399], [9.895, 1.526, 6.105], [6.3, 2.915, 12.503], [2.95, 8.216, 5.383], [3.708, 8.878, 12.195], [3.954, 6.67, 8.808], [8.899, 3.075, 12.328], [8.296, 7.722, 16.282], [7.539, 0.433, 5.337], [5.524, 9.154, 5.308], [1.463, 7.311, 11.67], [8.316, 4.594, 7.749], [7.788, 9.495, 11.411], [4.426, 3.384, 8.631], [3.472, 2.586, 12.668], [7.219, 4.583, 8.928], [2.142, 2.272, 10.374], [0.412, 2.685, 6.648], [1.203, 8.597, 7.294], [1.874, 0.763, 8.272], [1.94, 2.366, 6.232], [7.378, 6.085, 9.605], [8.091, 6.344, 11.041], [10.326, 4.081, 6.083], [7.068, 9.426, 5.778], [8.041, 10.284, 8.378], [0.317, 2.795, 8.277], [5.206, 8.798, 10.061], [0.021, 0.44, 11.836], [9.375, 7.399, 7.328], [2.1, 6.208, 6.877], [9.219, 7.242, 5.711], [4.06, 9.236, 6.038], [2.875, 1.327, 7.082], [0.394, 1.352, 13.099], [3.12, 4.274, 8.302], [8.546, 5.795, 5.386], [7.51, 3.645, 11.778], [6.342, 9.9, 12.126], [1.636, 7.568, 6.104], [7.927, 7.889, 11.502], [5.764, 4.244, 8.278], [7.526, 3.551, 10.131], [3.589, 2.16, 11.151], [8.265, 1.59, 6.214], [4.055, 8.28, 9.038], [0.525, 6.769, 10.412], [4.548, 3.073, 10.201], [7.691, 10.079, 9.914], [0.289, 7.352, 5.178], [3.415, 0.221, 6.039], [9.728, 6.053, 11.047], [2.675, 8.719, 9.81], [9.588, 9.929, 8.042], [7.474, 5.297, 12.096], [4.218, 0.634, 11.028], [9.067, 10.18, 12.135], [7.849, 1.303, 7.792], [10.303, 8.498, 8.092], [2.657, 5.803, 8.352], [1.436, 5.898, 9.428], [7.112, 9.356, 7.41], [8.732, 4.411, 6.205], [4.313, 8.902, 7.589], [8.168, 8.371, 5.177], [1.039, 1.734, 9.32], [1.237, 9.862, 11.767], [10.448, 8.072, 9.638], [4.19, 2.051, 7.728], [7.878, 3.098, 5.712], [1.802, 8.167, 16.63], [6.667, 1.893, 17.544], [1.846, 3.437, 19.533], [9.602, 8.529, 19.146], [0.698, 4.285, 23.822], [4.266, 0.615, 20.221], [4.199, 4.286, 23.822], [0.699, 9.534, 23.823], [9.451, 1.876, 21.813], [1.358, 10.002, 17.44], [8.832, 4.282, 18.086], [7.699, 9.533, 23.822], [4.496, 3.263, 17.092], [1.542, 4.415, 15.961], [5.981, 4.634, 19.572], [4.2, 9.534, 23.822], [2.275, 5.318, 19.144], [5.95, 9.851, 22.003], [5.948, 1.878, 21.813], [9.45, 9.851, 22.002], [5.833, 4.805, 17.659], [3.069, 3.159, 15.474], [9.98, 2.92, 14.021], [2.449, 8.384, 23.393], [4.196, 7.094, 23.76], [8.28, 6.522, 15.093], [9.45, 3.134, 23.395], [9.169, 0.422, 17.055], [4.2, 5.719, 22.292], [7.702, 4.284, 23.823], [7.702, 7.092, 23.763], [4.201, 1.844, 23.77], [9.937, 6.513, 18.416], [2.449, 4.603, 22.004], [9.99, 7.671, 16.496], [3.159, 4.782, 17.406], [9.45, 4.598, 22.0], [5.95, 3.134, 23.396], [9.45, 8.383, 23.394], [7.67, 5.731, 20.181], [0.7, 7.092, 23.767], [4.201, 0.472, 22.297], [2.444, 7.13, 21.809], [4.175, 5.564, 20.096], [0.7, 1.843, 23.768], [9.74, 1.99, 18.92], [8.622, 2.291, 17.181], [10.257, 10.359, 18.619], [2.451, 1.881, 21.815], [0.451, 2.586, 15.829], [9.263, 3.641, 19.898], [2.45, 3.136, 23.397], [1.048, 0.512, 20.079], [4.767, 2.961, 19.221], [2.646, 1.655, 19.56], [5.951, 4.601, 22.005], [5.95, 7.127, 21.811], [6.116, 1.268, 19.492], [7.341, 3.075, 19.994], [0.257, 5.482, 20.065], [7.712, 0.265, 20.227], [7.701, 0.469, 22.295], [0.699, 5.721, 22.293], [0.602, 5.046, 17.543], [5.982, 9.806, 18.636], [7.7, 1.842, 23.765], [0.701, 0.471, 22.296], [7.915, 7.088, 17.737], [7.702, 5.718, 22.293], [9.453, 7.126, 21.811], [5.95, 8.384, 23.393], [2.451, 9.855, 22.006], [7.286, 8.38, 19.77], [0.072, 7.132, 14.11], [0.333, 4.684, 14.178], [4.21, 6.654, 14.88], [1.48, 7.178, 18.407], [6.4, 1.432, 14.288], [3.761, 8.161, 16.303], [6.982, 5.001, 15.476], [4.554, 0.448, 15.052], [4.194, 4.41, 13.531], [3.253, 1.619, 17.604], [7.5, 8.971, 15.723], [1.758, 6.401, 15.431], [1.25, 8.956, 14.802], [8.357, 2.604, 15.14], [2.224, 0.878, 15.513], [5.692, 3.396, 15.368], [5.373, 9.829, 16.672]]}, "structure_after_r2SCAN": {"cell_angstrom": [10.5, 10.5, 29.0], "elements": "Si O Si O O O O O O Si O O O O Si Si O Si O Si O O O O Si O Si Si O O Si O O Si Si Si O O O Si O Si O O O Si Si Si Si O O O O O O O O O O O Si Si O O Si O O Si O O O O Hf O O O O O O O O O O O Hf Hf Hf O Hf O O O O O Hf Hf O O Hf O Hf O O O Hf O O O O Hf Hf O O Hf O O O O Hf Hf O O Hf Hf O O Hf O O Hf O O O Hf Hf O O O Hf O Hf O Hf O La La O Hg O La O Hg O Hg O O O O O La O Hg", "tags": "111010101100101011100001100001100000100110101101111001101110001000011100111121222112111212221112212122221211222122212111211211122111122112212222111111111111111111", "positions_angstrom": [[4.875, 9.677, 11.36], [10.435, 1.039, 10.316], [2.288, 8.702, 11.398], [9.895, 1.526, 6.105], [6.224, 2.98, 12.365], [2.95, 8.216, 5.383], [3.712, 8.848, 12.19], [3.954, 6.67, 8.808], [8.853, 3.019, 12.28], [8.14, 7.566, 16.195], [7.539, 0.433, 5.337], [5.524, 9.154, 5.308], [1.456, 7.292, 11.658], [8.316, 4.594, 7.749], [7.772, 9.483, 11.4], [4.426, 3.384, 8.631], [3.533, 2.473, 12.664], [7.214, 4.595, 8.911], [2.142, 2.261, 10.378], [0.412, 2.685, 6.648], [1.203, 8.597, 7.294], [1.874, 0.763, 8.272], [1.94, 2.366, 6.232], [7.362, 6.098, 9.58], [8.084, 6.343, 11.011], [10.326, 4.081, 6.083], [7.068, 9.426, 5.778], [8.041, 10.284, 8.378], [0.317, 2.795, 8.277], [5.219, 8.757, 10.052], [0.016, 0.389, 11.822], [9.375, 7.399, 7.328], [2.1, 6.208, 6.877], [9.219, 7.242, 5.711], [4.06, 9.236, 6.038], [2.875, 1.327, 7.082], [0.349, 1.261, 13.132], [3.12, 4.274, 8.302], [8.546, 5.795, 5.386], [7.496, 3.65, 11.719], [6.326, 9.885, 12.118], [1.636, 7.568, 6.104], [7.905, 7.878, 11.482], [5.764, 4.244, 8.278], [7.558, 3.557, 10.084], [3.598, 2.112, 11.121], [8.265, 1.59, 6.214], [4.056, 8.272, 9.033], [0.522, 6.765, 10.398], [4.54, 3.055, 10.192], [7.67, 10.08, 9.908], [0.289, 7.352, 5.178], [3.415, 0.221, 6.039], [9.722, 6.051, 11.033], [2.679, 8.708, 9.808], [9.588, 9.929, 8.042], [7.491, 5.291, 12.069], [4.224, 0.59, 10.972], [9.072, 10.133, 12.105], [7.849, 1.303, 7.792], [10.303, 8.498, 8.092], [2.657, 5.803, 8.352], [1.425, 5.886, 9.415], [7.112, 9.356, 7.41], [8.732, 4.411, 6.205], [4.313, 8.902, 7.589], [8.168, 8.371, 5.177], [1.035, 1.73, 9.322], [1.259, 9.853, 11.749], [10.448, 8.074, 9.636], [4.19, 2.051, 7.728], [7.878, 3.098, 5.712], [1.556, 7.998, 16.64], [6.362, 1.853, 17.33], [1.378, 3.312, 19.482], [9.344, 8.474, 19.165], [0.62, 4.245, 23.644], [4.11, 0.572, 20.053], [4.121, 4.245, 23.644], [0.621, 9.494, 23.645], [9.373, 1.836, 21.635], [1.076, 9.861, 17.36], [9.049, 4.285, 17.929], [7.621, 9.493, 23.644], [4.302, 3.201, 17.017], [1.273, 4.172, 15.986], [5.955, 4.582, 19.401], [4.122, 9.494, 23.644], [2.17, 5.228, 19.266], [5.872, 9.811, 21.825], [5.87, 1.838, 21.635], [9.372, 9.81, 21.824], [5.61, 4.766, 17.523], [2.79, 3.063, 15.4], [9.787, 2.737, 14.007], [2.37, 8.343, 23.215], [4.118, 7.054, 23.582], [8.245, 6.296, 15.078], [9.372, 3.094, 23.217], [8.75, 0.176, 17.032], [4.122, 5.679, 22.114], [7.623, 4.244, 23.645], [7.624, 7.052, 23.585], [4.123, 1.804, 23.592], [9.577, 6.558, 18.587], [2.371, 4.563, 21.826], [9.78, 7.661, 16.514], [2.754, 4.543, 17.498], [9.372, 4.558, 21.822], [5.872, 3.093, 23.218], [9.372, 8.343, 23.216], [7.616, 5.819, 19.95], [0.621, 7.052, 23.589], [4.123, 0.432, 22.119], [2.366, 7.089, 21.631], [4.103, 5.516, 19.953], [0.622, 1.803, 23.59], [9.698, 1.838, 18.652], [8.383, 2.043, 17.047], [10.018, 10.26, 18.55], [2.373, 1.841, 21.637], [0.106, 2.428, 15.913], [9.51, 3.379, 19.868], [2.371, 3.095, 23.219], [0.894, 0.414, 19.948], [4.67, 2.938, 19.133], [2.454, 1.577, 19.467], [5.873, 4.561, 21.827], [5.872, 7.087, 21.633], [5.94, 1.189, 19.29], [7.486, 3.11, 19.544], [0.124, 5.346, 19.962], [7.593, 0.245, 20.016], [7.623, 0.429, 22.117], [0.621, 5.68, 22.115], [-0.301, 4.929, 17.285], [5.737, 9.817, 18.442], [7.621, 1.802, 23.587], [0.623, 0.431, 22.118], [7.654, 7.033, 17.654], [7.624, 5.678, 22.115], [9.375, 7.086, 21.633], [5.871, 8.344, 23.215], [2.372, 9.815, 21.828], [6.918, 8.381, 19.658], [-0.046, 6.897, 14.067], [0.232, 4.446, 14.146], [3.877, 6.672, 14.761], [1.25, 6.869, 18.357], [5.982, 1.52, 14.081], [3.523, 8.066, 16.326], [6.763, 4.934, 15.278], [4.284, 0.359, 14.951], [3.875, 4.453, 13.411], [3.045, 1.57, 17.535], [7.28, 8.701, 15.486], [1.454, 6.163, 15.603], [1.149, 8.694, 14.74], [8.091, 2.4, 15.034], [2.064, 0.685, 15.462], [5.363, 3.465, 15.217], [5.366, 9.554, 16.35]]}, "run_times": ["melt and quench of 2 cells with the learned potential PET-MAD, 64 runs (162 atoms): 2,483 to 5,645 s each on 4 vCPUs (AMD EPYC, Intel Xeon).", "r²SCAN relaxation, 117 runs (162 atoms): 129 to 1,489 s each on 16 vCPUs (AMD EPYC, Intel Xeon).", "HSE06 single point, 3 runs (162 atoms): 426 to 849 s each on 16 vCPUs (AMD EPYC, Intel Xeon)."]}